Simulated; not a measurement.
{"material": "amorphous Al₇₄Y₁₆B₁₀ oxynitride with 49% N", "nominal_atomic_percent": {"Al": 33.56, "B": 4.54, "N": 26.78, "O": 27.87, "Y": 7.26}, "how_its_cells_were_made": "The learned potential PET-MAD-S 1.6 cooled 6 melts of about 97 atoms (starting temperature 3600 to 4200 K) at 99 to 110 K/ps, with its pressure corrected to DFT's, to 45% of their starting temperature, and then to 300 K in a few ps. VASP, in r²SCAN+rVV10 without spin, then relaxed each glass's atoms and volume at 0 K. Springs kept the hot anions from pairing. So fast a quench leaves more disorder than a real glass has, and the composition may really crystallise or unmix.", "caution": "Some of these results are doubtful; see the notes after them.", "cell": "Number 4 of 6. One cell's values scatter about the glass's.", "atoms_in_the_cell": {"Al": 32, "B": 5, "N": 26, "O": 27, "Y": 7}, "structure": {"method": "A learned potential's quench, last relaxed in r²SCAN+rVV10 by our DFT code.", "cubic_cell_side_angstrom": 10.49, "positions_angstrom": {"Al": [[9.5, 2.42, 7.67], [4.52, 4.13, 3.7], [5.88, 4.6, 6.25], [2.63, 5.85, 1.79], [7.13, 0.17, 8.05], [8.38, 4.9, 7.83], [1.81, 0.34, 1.78], [8.37, 2.03, 9.99], [3.48, 5.12, 6.58], [7.52, 7.45, 3.6], [8.33, 4.02, 5.04], [0.76, 3.88, 6.21], [1.95, 5.92, 9.69], [1.57, 3.34, 3.14], [4.97, 2.53, 8.4], [5.73, 0.52, 0.22], [1.18, 6.92, 6.87], [0.35, 9.24, 6.38], [7.1, 2.76, 2.3], [9.73, 2.33, 2.51], [9.67, 5.69, 3.02], [1.37, 1.29, 5.84], [8.99, 7.91, 8.46], [6.6, 5.69, 1.75], [8.5, 6.81, 5.89], [4.93, 1.01, 3.1], [4.42, 1.87, 5.95], [1.62, 7.96, 3.88], [10.48, 10.22, 9.49], [4.91, 5.5, 9.58], [3.32, 9.27, 6.01], [4.61, 7.06, 3.9]], "B": [[3.39, 7.47, 8.14], [8.82, 9.83, 2.47], [6.99, 2.02, 6.61], [0.17, 10.32, 3.77], [1.58, 3.2, 9.39]], "N": [[9.33, 8.85, 9.98], [9.44, 0.45, 2.91], [9.47, 4.08, 6.49], [8.44, 5.83, 4.33], [8.22, 1.22, 6.91], [4.69, 5.45, 5.0], [7.14, 5.88, 6.89], [1.14, 9.59, 3.04], [4.33, 3.51, 6.96], [1.75, 5.34, 6.24], [2.0, 7.29, 8.53], [1.77, 8.28, 5.67], [3.04, 4.22, 2.55], [1.4, 10.03, 0.19], [5.88, 1.66, 1.63], [6.01, 7.07, 2.72], [0.0, 0.11, 5.16], [4.28, 6.24, 7.99], [3.92, 8.75, 7.72], [1.02, 4.38, 9.31], [8.43, 3.49, 8.96], [5.82, 1.3, 7.21], [3.06, 0.62, 6.09], [9.86, 7.68, 6.83], [8.41, 8.6, 2.36], [6.9, 3.18, 5.82]], "O": [[5.47, 9.34, 0.29], [7.58, 8.26, 5.19], [1.14, 6.25, 0.79], [9.83, 1.36, 9.32], [6.25, 6.12, 0.05], [8.35, 2.83, 3.62], [4.53, 1.24, 9.62], [6.09, 0.24, 4.12], [6.0, 4.18, 2.47], [3.47, 5.61, 0.18], [3.45, 0.88, 2.11], [3.01, 7.13, 3.0], [7.33, 8.87, 8.07], [7.2, 0.75, 9.74], [0.77, 2.32, 7.18], [8.45, 5.77, 1.63], [5.16, 3.75, 9.66], [8.94, 6.2, 9.01], [1.3, 2.81, 4.79], [10.47, 4.12, 2.67], [4.55, 8.38, 5.06], [0.33, 6.97, 3.17], [0.98, 1.94, 2.16], [0.78, 10.05, 7.89], [8.57, 2.68, 1.15], [2.3, 2.21, 9.72], [4.52, 2.42, 4.21]], "Y": [[8.0, 0.07, 4.93], [2.84, 10.32, 8.91], [9.57, 4.74, 10.49], [5.77, 7.75, 6.85], [0.26, 8.28, 1.14], [7.13, 8.18, 0.38], [3.94, 2.82, 0.81]]}}, "density": {"method": "The volume that VASP's r²SCAN+rVV10 gave after the learned potential's quench.", "known_error": "It was 4% from the measured density (root mean square) in 45 oxide glasses and dense films.", "g_per_cm3": 3.36}, "thermal_conductivity": {"method": "Calculated by the harmonic theory of Allen and Feldman, in r²SCAN+rVV10 without spin, by our plane-wave PAW DFT code. That relaxed the cell's atoms again at its volume, to 0.003 eV/Å, and found its force constants by perturbation theory, at 500 eV and Γ. They were interpolated to 4×4×4 wavevectors, with the long-ranged forces of the Born charges. A mode's diffusivity sums its couplings to the others by the heat flux, and we gave that sum's delta function a Gaussian's standard deviation of 1.5 meV, which is four spacings of the lower half of the modes. The modes have Bose–Einstein statistics, and the structure is frozen at every temperature. Anharmonicity, the long free paths of sound waves, any electrons' heat and a film's interfaces are left out.", "known_error": "It usually reads low, and it failed its check on films. For about 55 bulk oxide glasses at room temperature, it gave a median 0.8 of the measured value, and 0.65 to 1.1 for eight in ten. About a quarter of those were measured as diffusivities, which we multiplied by our own heat capacities. For 19 oxide and nitride films the median was 0.8 too, but that range was 0.5 to 1.6, and it predicted the changes between one laboratory's films no better than assuming none. In–Zn and In–Ga–Zn oxides read 0.45 to 0.75, and no oxide of Hf or Zr could be checked. Other temperatures are nearly unchecked, and the cold values can be much lower still, as Si₃N₄'s was at 100 K.", "at_300_k_w_per_m_k": 1.1, "along_x_y_and_z_at_300_k_w_per_m_k": [1.11, 1.14, 1.06], "by_temperature_w_per_m_k": {"100 K": 0.439, "150 K": 0.682, "200 K": 0.868, "250 K": 1.0, "300 K": 1.1, "400 K": 1.23, "500 K": 1.3, "600 K": 1.35}}, "dielectric_response": {"method": "Perturbation theory in r²SCAN+rVV10 by our DFT code, on a shifted 2×2×2 mesh, with the ions' part from the harmonic modes at Γ. One soft mode can dominate that part in a cell.", "known_error": "These weren't themselves checked against measurements. In 356 oxide cells both constants were a median 2% above those of a method in VASP, whose static constant erred by about 25% against measured oxides. That one was 1.6 to 1.8 times too high for five of nine films with much La or Zr, and only 0.4 to 0.6 of the four highest measured constants, those of Nb₂O₅, SrTa₂O₆, LaLuO₃ and a bismuth borate.", "electronic_dielectric_constant": 3.69, "static_dielectric_constant": 10.0, "mean_born_charges_e": {"Al": 2.62, "B": 1.65, "N": -2.35, "O": -2.08, "Y": 3.58}}, "notes_on_the_results": {"caution": ["In this cell, as last relaxed in r²SCAN+rVV10 by our DFT code, boron has only two neighbours within 2 Å at 2 of 5 sites. The learned potential's fast quench often leaves such atoms, which a real glass needn't have. In r²SCAN+rVV10, cells with them typically have a harmonic mode at 1,800 to 2,100 cm⁻¹, which cells without them lack."]}, "run_times": ["r²SCAN+rVV10 relaxation, perturbation theory with a field and Allen–Feldman sums in our DFT code (97 atoms): 389 s on 16 vCPUs (AMD EPYC)."]}